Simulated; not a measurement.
{"formula": "Sn3Sb2As", "space_group": "I4/mmm", "property": "relaxed structure and formation energy", "method": {"name": "r²SCAN+rVV10", "program": "dft"}, "notes": ["A learned potential took the relaxation's first steps, and DFT finished it. No distortion of lower symmetry was looked for, except any that an order of spins or orbitals brings, so the crystal may be unstable against one.", "The values with spin–orbit coupling rest on a further run, with no atom moved. All the others leave it out.", "The hull is built from a list of measured and predicted phases of these elements, in the same method. Most of those were relaxed by a learned potential and then loosely by DFT, which in a few left the potential's cell as it was.", "The states at the Fermi level are averaged over about 0.1 eV.", "A label such as Sn1 counts that element's sites, in the structure's order.", "Our list of phases has no other structure of this formula, so none was compared."], "structure": {"cell": {"a": 4.239, "c": 17.926}, "sites": [["Sn", "2a", 0, 0, 0], ["Sn", "4e", 0, 0, 0.3422], ["Sb", "4e", 0, 0, 0.168], ["As", "2b", 0, 0, 0.5]], "relaxed_in": "r²SCAN+rVV10", "before_relaxation": {"source": "a calculated one from the Alexandria database", "space_group": "I4/mmm", "cell": {"a": 4.292, "c": 18.126}, "sites": [["Sn", "2a", 0, 0, 0], ["Sn", "4e", 0, 0, 0.3425], ["Sb", "4e", 0, 0, 0.1688], ["As", "2b", 0, 0, 0.5]]}}, "values": {"formation_energy_eV_per_atom": -0.013, "energy_above_hull_meV_per_atom": 29, "cohesive_energy_eV_per_atom": 3.19, "band_gap_eV": 0.0, "states_at_fermi_level_per_eV_per_atom": 0.36, "unenhanced_sommerfeld_coefficient_mJ_per_K2_per_mol_of_atoms": 0.84, "density_g_per_cm3": 6.95, "volume_Å3_per_atom": 26.85, "magnetic_order": "none", "formation_energy_with_spin_orbit_eV_per_atom": -0.009, "band_gap_with_spin_orbit_eV": 0.0, "states_at_fermi_level_with_spin_orbit_per_eV_per_atom": 0.36, "dimensions_of_bonding": 3, "is_polar": false, "nearest_neighbours_Å": {"Sn–As": 2.83, "Sn–Sb": 3.0}, "neighbours": {"Sn1": "4 As at 3.00 Å and 2 Sb at 3.01 Å", "Sn2": "1 As at 2.83 Å and 5 Sb (4 at 3.00 and 1 at 3.12 Å)", "Sb": "6 Sn (4 at 3.00, 1 at 3.01 and 1 at 3.12 Å) [octahedron, angles 87 to 93°]", "As": "6 Sn (2 at 2.83 and 4 at 3.00 Å) [AsSn₆ octahedron]"}, "lowest_mixture_of_other_formulas": [{"formula": "SnSb", "space_group": "C2/m", "share_of_atoms": 0.556, "formation_energy_eV_per_atom": -0.014, "structure_is_by_analogy": true}, {"formula": "Sn4As3", "space_group": "R-3m", "share_of_atoms": 0.389, "formation_energy_eV_per_atom": -0.087, "structure_is_from": "the Materials Project"}, {"formula": "Sb", "share_of_atoms": 0.056}], "energy_above_that_mixture_meV_per_atom": 29}, "notes_on_the_results": {"notes": ["Through its 4 As, Sn1 shares edges with 4 Sn, and corners with 12 Sn (Sn–As–Sn 90 to 180°). Through its 1 As, Sn2 shares corners with 5 Sn (Sn–As–Sn 90 to 180°). That count leaves out Sb.", "The formation energy is relative to grey Sn, rhombohedral Sb and grey As.", "No lower state came from starting with parallel or opposed spins."], "on_the_method": {"known_error": "On compounds with a large volume per atom in our tests, it missed measured formation enthalpies by 0.06 eV per atom and volumes by 1.7% on average. Its competing phases and elements may have used any of our builds. Put on one zero, their energies agreed within 0.13 meV per atom in nine of ten, but about one magnetic run in fifty ended in another state."}}, "run_times": {"relaxation_and_ground_state": ["The learned potential PET-MAD, first guess at the structure, which DFT may not use (6 atoms): 13 s on 4 vCPUs (AMD EPYC).", "r²SCAN+rVV10 single point, 9 runs: from 7 s (6 atoms, 200 k-points, light settings) to 19 s (6 atoms, 243 k-points, spin-polarised, light settings) on 4 vCPUs (AMD EPYC), summing to 1.8 min.", "r²SCAN+rVV10 single point, 2 runs (12 atoms, 100 k-points, spin-polarised, light settings): 7 to 11 s each on 16 vCPUs (AMD EPYC).", "r²SCAN+rVV10 relaxation (6 atoms, 243 k-points, 5 steps): 18 s on 4 vCPUs (AMD EPYC).", "r²SCAN+rVV10 relaxation (6 atoms, 576 k-points, 4 steps): 8 s on 16 vCPUs (AMD EPYC).", "r²SCAN+rVV10 single point with band energies (6 atoms, 243 k-points, bands at 157 k-points): 5 s on 16 vCPUs (AMD EPYC).", "r²SCAN+rVV10 single point with density of states (6 atoms, 147 k-points, 1,176-point k-mesh for the density of states): 15 s on 4 vCPUs (AMD EPYC).", "r²SCAN+rVV10+SOC single point with density of states (6 atoms, 147 k-points, 1,176-point k-mesh for the density of states): 16 s on 16 vCPUs (AMD EPYC).", "Together these used 23 vCPU-minutes."]}}